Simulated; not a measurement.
{"formula": "YTi2TaO8", "space_group": "C2/m", "property": "Bader charges", "method": {"name": "r²SCAN, with Bader's analysis of the density", "program": "our DFT code", "known_error": "In our tests on over 100 crystals, our DFT code's and VASP's mean charges of an element differed by 0.01 e in the median, and by about 0.3 e at most, in perchlorates, where our DFT code's match a calculation with all the electrons."}, "notes": ["Sites are numbered by element in the order of the structure's list, and are given only where an element's atoms differ by 0.05 e or more.", "A Bader charge is not an oxidation state: in a salt it's usually smaller, and in an alloy it also counts how the atoms share the space.", "Our own script averages the atoms' charges, and gives any maximum of the density on a bond between two like atoms of a non-metal or metalloid to those atoms.", "The values leave out spin–orbit coupling.", "The remaining notes are on the crystal's structure and ground state.", "The gap in r²SCAN is typically 20 to 30% too narrow, by our tests."], "values": {"mean_charges_e": {"Y": 2.27, "Ti": 2.35, "Ta": 3.05, "O": -1.25}, "charges_of_unlike_sites_e": {"O1": -1.22, "O2": -1.23, "O3": -1.28}, "mean_basin_volumes_Å3": {"Y": 12.0, "Ti": 7.3, "Ta": 9.0, "O": 13.4}}, "structure": {"cell": {"a": 6.847, "b": 6.554, "c": 6.383, "beta": 91.8}, "sites": [["Y", "2a", 0, 0, 0], ["Ti", "4i", 0.4675, 0, 0.7521], ["Ta", "2c", 0, 0, 0.5], ["O", "4i", 0.296, 0, 0.5141], ["O", "4i", 0.3232, 0, 0.9866], ["O", "8j", 0.001, 0.2073, 0.7235]], "relaxed_in": "r²SCAN", "starting_structure": "a calculated one from the Alexandria database"}, "ground_state": {"method": "r²SCAN", "program": "our DFT code", "energy_above_hull_meV_per_atom": 98, "magnetic_order": "none"}, "run_times": {"this_property": ["Our DFT code, r²SCAN single point with Bader charges (12 atoms, 256 k-points): 21 s on 4 vCPUs (AMD EPYC)."]}}